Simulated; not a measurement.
{"step": "SiH3CH3* → SiH2CH3* + H*", "face": "Ti₅Si₃(0001)", "about": "Part of a network of reactions for the thermal atomic layer deposition of Ti5Si3 on itself. The slab was cut from the crystal at rev-vdW-DF2's lattice (a = 7.444, c = 5.105 Å), and is 7.7 Å thick, with its lowest 53% of atoms held and Si and Ti outermost. In rev-vdW-DF2 it had the lowest surface energy of 13 endings of 3 low-index faces that aren't polar, each in its smallest cell, at chemical potentials midway between those of the film's equilibria with its two neighbouring solids. It's a magnet in rev-vdW-DF2, with up to 0.3 μB on an atom, and the learned potentials that proposed its structures take no spin. In rev-vdW-DF2's tests of this slab with Cl, CO and an adatom, a finer k-mesh than the energies' moved an energy of adsorption by up to 0.005 eV (0.2%), and more held layers by 0.08 eV (3.8%), where the percentages are of those energies' mean size. The moments lie in the slab's held underside, and the calculated crystal has none. They vary by a few μB a cell with the method and the k-mesh, at little cost in energy. r²SCAN+rVV10 would make the clean slab a stronger magnet, and 10 meV an atom lower than without spin, but that state isn't used.", "method": "Plane-wave PAW DFT in our DFT code. rev-vdW-DF2 made the structures and vibrations, from starts that learned potentials proposed, and r²SCAN+rVV10, optB88-vdW and RPBE are single points on those structures. optB88-vdW is close kin to rev-vdW-DF2, so their agreement shows little, and RPBE has no dispersion, so it binds large fragments too weakly. A star marks what is adsorbed. Each fragment is alone in its cell on a clean face, where a film that grows is crowded and rough. Energies are electronic, with no zero-point energy unless they say so. The slab is Ti54Si36, with its lowest 48 atoms held, in a cell of 1.44 nm² by 25 Å, with a dipole correction. Its k-mesh is 2×2 shifted for structures and 3×3 shifted for energies, which are extrapolated from a Gaussian smearing of 0.2 eV. Each energy had a search for lower electronic states. rev-vdW-DF2's also tested for a magnet, and the other methods have spin only where it found one. Wavenumbers are with the slab held still, so by the reduced mass the stretch of a bond to one of its atoms is too low, by up to about half where that atom is much the lighter. Reactants and products are each at their lowest found, and apart, from runs that aren't among those timed here. For a metal complex that any cycle doses, a whole silane, H2, O2, O3 and N2O, that is only among the forms in which it lands from the gas. Free molecules and solids were relaxed in rev-vdW-DF2 too, in cells and meshes of their own, and each method has one cutoff for them and the slab. Atoms count as bonded within 1.22 times the sum of their covalent radii plus 0.1 Å, and hollows of different stacking aren't told apart.", "search": "The learned potential PET-MAD began 18 scans and 40 guesses with the bonds half made, and refined the lowest, which it also tried at 24 other places. Another learned potential climbed from 32 copies of the lowest tops. DFT tried 3 of the lowest paths, and a lower one may exist. Moves between sites and conformers are taken to be faster than the step. One calculator jumped between all these structures, which is the likely cause of any warning on its trajectory's energy.", "known_errors": ["Against 15 barriers of small molecules on Ru, Rh, Ir and NiAl, derived from measurements (three are those of functionals that match molecular beams, one of them RPBE), the mean absolute error was 0.41 eV (46% of the mean size) in rev-vdW-DF2, 0.50 (55%) in r²SCAN+rVV10, 0.35 (39%) in optB88-vdW and 0.16 (18%) in RPBE. On average rev-vdW-DF2 put the 7 from the gas 0.56 eV (77%) too low, the 5 splittings on the surface 0.29 eV (31%) too low and the 3 recombinations 0.28 eV (22%) too high. In rev-vdW-DF2, 29 differences between them of over 0.2 eV (0.87 on average) were 58% off, and 86% had the right sign. So rev-vdW-DF2 missed our pass mark (0.2 eV and 25%, with differences under 50% off and 85% right in sign). RPBE met it. Trends between faces are barely tested. No measured case had a halogen, a precursor or a large ligand, or was on Mo or a silicide.", "A random 162 steps were searched again on PET-MAD alone, about three times as hard and from another seed. In rev-vdW-DF2 its top was over 0.1 eV lower (about 14% of a typical barrier) in 24, and that much higher in 11. Only 10 of the lower ones were converged saddles that lead to the products, and those were at most 0.5 eV lower.", "As a test of the program alone, VASP made r²SCAN+rVV10 single points on the same structures for 1099 steps of smaller fragments without spin. Its barriers differed from our DFT code's by a mean 0.004 eV (0.6% of their mean size), and by at most 0.03."], "outcome": "The top is a saddle that was converged on DFT's forces, with a negative curvature along its mode. DFT relaxations from its two sides gave the structures before and after it. Those could stop at 0.05 eV/Å, so either may be a shelf and no true minimum.", "top_above_the_reactants_eV": {"rev-vdW-DF2": 0.43, "r²SCAN+rVV10": 0.49, "optB88-vdW": 0.43, "RPBE": 0.49, "range": "0.06 eV, 13% of their mean size (0.06 eV without RPBE)"}, "top_above_the_free_molecule_eV": {"rev-vdW-DF2": -2.07, "r²SCAN+rVV10": -2.17, "optB88-vdW": -1.94, "RPBE": -1.17, "range": "1.00 eV, 54% of their mean size (0.23 eV without RPBE)", "signs": "agree"}, "reaction_energy_eV": {"rev-vdW-DF2": -1.05, "r²SCAN+rVV10": -1.11, "optB88-vdW": -1.03, "RPBE": -0.86, "range": "0.25 eV, 25% of their mean size (0.08 eV without RPBE)", "signs": "agree"}, "rates": {"about": "By transition-state theory, at kT/h over the highest in free energy of the top and the two sides, with no tunnelling, diffusion or count of equivalent paths. Where two fragments meet, a constant is per site, and is to be multiplied by both coverages. The adsorbate's atoms vibrate harmonically on a rigid slab, with imaginary modes and those under 50 cm⁻¹ raised to that, which understates the entropy of what is loosely bound.", "°C": [200, 300, 400], "forward": {"rev-vdW-DF2_zero_point_change_to_the_top_eV": -0.04, "rev-vdW-DF2_prefactor_over_the_top_at_300_°C_per_s": "1.2e+13", "log10_rate_constant_per_s": {"rev-vdW-DF2": [9.0, 9.7, 10.3], "r²SCAN+rVV10": [8.3, 9.2, 9.8], "optB88-vdW": [8.9, 9.7, 10.2], "RPBE": [8.2, 9.1, 9.7], "range": [0.8, 0.6, 0.6], "range_without_RPBE": [0.7, 0.5, 0.5]}}, "backward": {"rev-vdW-DF2_zero_point_change_to_the_top_eV": -0.03, "rev-vdW-DF2_prefactor_over_the_top_at_300_°C_per_s": "1.7e+13", "log10_rate_constant_per_s": {"rev-vdW-DF2": [-2.3, 0.5, 2.4], "r²SCAN+rVV10": [-3.6, -0.6, 1.5], "optB88-vdW": [-2.2, 0.6, 2.5], "RPBE": [-1.0, 1.5, 3.3], "range": [2.6, 2.1, 1.8], "range_without_RPBE": [1.4, 1.2, 1.0]}}, "from_the_gas": {"about": "Of an ideal gas that is trapped at every collision, and then either leaves or takes this step, on 15 sites a nm².", "collisions_per_site_and_s_at_10_Pa": [12000.0, 11000.0, 10000.0], "log10_chance_per_collision": {"rev-vdW-DF2": [0.0, 0.0, 0.0], "r²SCAN+rVV10": [0.0, 0.0, 0.0], "optB88-vdW": [0.0, 0.0, 0.0], "RPBE": [0.0, 0.0, 0.0], "range": [0.0, 0.0, 0.0], "range_without_RPBE": [0.0, 0.0, 0.0]}}}, "in_rev-vdW-DF2": {"apart": {"SiH3CH3*": "Si to 3 Ti; H to 1 Ti (×3)", "SiH2CH3*": "Si to 3 Ti; H to 1 Ti (×2)", "H*": "H to 3 Ti"}, "along_the_path": {"before": {"eV_against_the_top_on_the_structures_mesh": -0.4, "parting_Si5–H7_Å": 1.66, "bonded": "Si to 3 Ti; H to 1 Ti (×3)"}, "top": {"eV_against_the_top_on_the_structures_mesh": 0.0, "parting_Si5–H7_Å": 2.81, "bonded": "Si to 3 Ti; H to 1 Ti (×2); H to 1 Si and 1 Ti"}, "after": {"eV_against_the_top_on_the_structures_mesh": -0.19, "parting_Si5–H7_Å": 3.43, "bonded": "Si to 3 Ti; H to 1 Ti (×2); H to 1 Si and 2 Ti"}}, "at_the_top": {"bonds_to_the_slab_Å": {"Si5–Ti(s)": [2.55, 2.59, 2.69], "H6–Ti(s)": [1.96], "H7–Si(s)": [1.64], "H7–Ti(s)": [1.91], "H8–Ti(s)": [1.96]}, "own_bonds_Å": {"C1–H2": 1.1, "C1–H3": 1.1, "C1–H4": 1.1, "C1–Si5": 1.88, "Si5–H6": 1.6, "Si5–H8": 1.59}, "bader_charge_e": -1.24, "bader_charges_e": {"C1": -0.71, "H2": 0.03, "H3": 0.03, "H4": 0.03, "Si5": 1.31, "H6": -0.66, "H7": -0.6, "H8": -0.66}, "work_function_eV": {"clean": 4.54, "with_it": 4.36}, "d_band_centre_of_the_bonded_atoms_when_clean_eV": 0.95, "moment_of_the_cell_μB": {"clean": 2.07, "with_it": 0.84}, "largest_move_of_a_slab_atom_Å": 0.15, "wavenumbers_cm-1": "240i 91 118 148 178 239 259 560 595 684 723 755 1017 1148 1178 1227 1335 1400 1404 1581 1613 2942 3019 3033", "structure_Å": "C1 0.00 0.00 3.36; H2 1.02 -0.40 3.44; H3 0.03 1.09 3.48; H4 -0.61 -0.43 4.16; Si5 -0.73 -0.44 1.68; H6 -2.16 0.27 1.78; H7 0.52 1.97 0.97; H8 -0.87 -2.02 1.80; Ti(s) -0.62 -2.22 -0.14; Ti(s) -2.27 0.54 -0.16; Ti(s) 0.92 0.52 -0.21; Si(s) -0.64 2.53 -0.03"}}, "doubts": ["Some of these results are doubtful; see the notes after them."], "notes_on_the_results": {"doubts": ["SiH3CH3* has no spin in r²SCAN+rVV10, which would make the slab a stronger magnet. Its energy includes rev-vdW-DF2's change with spin less the clean slab's, of -0.02 eV.", "SiH3CH3* had the program's warning on its electronic state: unconfirmed state.", "SiH2CH3* has no spin in r²SCAN+rVV10, which would make the slab a stronger magnet. Its energy includes rev-vdW-DF2's change with spin less the clean slab's, of -0.01 eV.", "SiH2CH3* had the program's warning on its electronic state: unconfirmed state.", "H* has no spin in r²SCAN+rVV10, which would make the slab a stronger magnet. Its energy includes rev-vdW-DF2's change with spin less the clean slab's, of -0.03 eV.", "H* had the program's warning on its electronic state: changed order, unconfirmed state.", "The top has no spin in r²SCAN+rVV10, which would make the slab a stronger magnet. Its energy includes rev-vdW-DF2's change with spin less the clean slab's, of -0.01 eV.", "The top had the program's warning on its electronic state: unconfirmed state.", "On PET-MAD the molecule broke as it landed in 6 of 40 tries, so it probably also has a faster way to split than this one."]}, "run_times": ["a search for a fragment's poses with the learned potential PET-MAD (98 atoms): 571 s on 16 vCPUs (AMD EPYC).", "a search for a step's saddles with the learned potential PET-MAD (98 atoms): 853 s on 16 vCPUs (Intel Xeon).", "rev-vdW-DF2 search for a saddle and its ends in our DFT code, with the learned potential PET-MAD choosing the steps (98 atoms): 5,037 s on 16 vCPUs (Intel Xeon).", "rev-vdW-DF2 relaxation of a slab in our DFT code (90 atoms): 360 s on 16 vCPUs (AMD EPYC).", "rev-vdW-DF2 single point on a slab in our DFT code, with a search for lower electronic states, 5 runs (90 to 98 atoms): 38 to 9,352 s each on 16 vCPUs (AMD EPYC, Intel Xeon).", "r²SCAN+rVV10 single point on a slab in our DFT code, with a search for lower electronic states, 2 runs (90 to 98 atoms): 210 to 334 s each on 16 vCPUs (AMD EPYC, Intel Xeon).", "optB88-vdW single point on a slab in our DFT code, with a search for lower electronic states, 2 runs (90 to 98 atoms): 889 to 3,431 s each on 16 vCPUs (AMD EPYC, Intel Xeon).", "RPBE single point on a slab in our DFT code, with a search for lower electronic states, 2 runs (90 to 98 atoms): 1,098 to 1,175 s each on 16 vCPUs (AMD EPYC).", "searches for saddles and their ends with a learned potential, and not DFT (98 atoms): 16 s on one shared H100.", "rev-vdW-DF2 force constants of an adsorbate by finite differences in our DFT code, 2 runs (98 atoms): 1,810 to 1,896 s each on 16 vCPUs (AMD EPYC, Intel Xeon)."]}